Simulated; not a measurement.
{"formula": "ThGeSe", "space_group": "I4/mmm", "property": "Bader charges", "method": {"name": "r²SCAN, with Bader's analysis of the density", "program": "our DFT code", "known_error": "In our tests on over 100 crystals, our DFT code's and VASP's mean charges of an element differed by 0.01 e in the median, and by about 0.3 e at most, in perchlorates, where our DFT code's match a calculation with all the electrons."}, "notes": ["A Bader charge is not an oxidation state: in a salt it's usually smaller, and in an alloy it also counts how the atoms share the space.", "Our own script averages the atoms' charges, and gives any maximum of the density on a bond between two like atoms of a non-metal or metalloid to those atoms.", "Electrons between the atoms, as in an electride, count as an atom's unless the density has a maximum there.", "The values leave out spin–orbit coupling."], "values": {"mean_charges_e": {"Th": 1.96, "Ge": -0.75, "Se": -1.21}, "mean_basin_volumes_Å3": {"Th": 21.7, "Ge": 23.2, "Se": 27.8}}, "structure": {"cell": {"a": 4.064, "c": 17.623}, "sites": [["Th", "4e", 0, 0, 0.1323], ["Ge", "4c", 0, 0.5, 0], ["Se", "4e", 0, 0, 0.3117]], "relaxed_in": "r²SCAN", "starting_structure": "a calculated one from the Materials Project"}, "ground_state": {"method": "r²SCAN", "program": "our DFT code", "energy_above_hull_meV_per_atom": 0, "magnetic_order": "none"}, "run_times": {"this_property": ["Our DFT code, r²SCAN single point with Bader charges (6 atoms, 576 k-points): 12 s on 4 vCPUs (AMD EPYC)."]}}